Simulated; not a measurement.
{"formula": "HgCd3Te4", "space_group": "P-43m", "property": "point defect", "of": {"defect": "In on Cd's site"}, "method": {"name": "HSE06 supercell at one k-point, with the atoms held where r²SCAN+rVV10 left them after a search in PBEsol, and corrected for its size", "program": "VASP 6.6.1, with our DFT code for the band gap and the permittivities, and pydefect 0.10.1 for the correction", "known_error": "Twenty donors' levels were 0.13 eV from measured ones on average, but the eight deeper than 0.1 eV were 0.3 off and the worst 1.2."}, "notes": ["Charges from +1 to −1 were calculated, in a supercell of 48 atoms whose images lie 11.3 Å apart. There, at one mean-value k-point, away from Γ, VASP relaxed nine defect structures with PBEsol, and then, with r²SCAN+rVV10, the best at each charge that the defect held. A relaxation stops, often at its first step in the second functional, once it is predicted to gain under 4 meV more in the first or 8 meV in the second, and that gain is counted. One that runs out of steps may have up to 50 meV left. The size correction (after Kumagai and Oba) uses a static permittivity of 13.2.", "A DX centre isn't ruled out, since the search has missed that deep state of charge −1 in other such donors. Only the nearest neighbours are listed, so longer bonds may be left out.", "A shallow level's depth isn't the hybrid's own, since the model takes its mass and permittivity from the study in r²SCAN.", "The remaining notes are on the crystal's structure and ground state.", "The ground state's two gaps alone don't show whether spin–orbit coupling has inverted the bands.", "Without spin–orbit coupling, a narrow gap in r²SCAN+rVV10 of a compound of Sb, Te, Hg or Tl can be too wide as well as too narrow.", "With spin–orbit coupling a gap in r²SCAN+rVV10 is usually too narrow, unless the bands are inverted, so it needn't be nearer the real one than the gap without."], "caution": "Some of these results are doubtful; see the notes after them.", "values": {"host_band_gap_eV": 1.12, "stable_charges": [1, 0], "transition_levels": [{"charges": "+1/0", "above_valence_band_eV": 1.12, "below_conduction_band_eV": 0.0, "kind": "shallow donor"}]}, "structure": {"cell": {"a": 6.519}, "sites": [["Hg", "1a", 0, 0, 0], ["Cd", "3c", 0, 0.5, 0.5], ["Te", "4e", 0.2506, 0.2506, 0.2506]], "relaxed_in": "r²SCAN+rVV10", "starting_structure": "an ordered model of a disordered alloy, made by putting other elements into a structure from the Materials Project or the Crystallography Open Database and relaxing it with the learned potential PET-OMat"}, "ground_state": {"method": "r²SCAN+rVV10", "program": "our DFT code", "energy_above_hull_meV_per_atom": 4, "magnetic_order": "none"}, "notes_on_the_results": {"notes": ["VASP then ran HSE06 on two of the defect's structures and on the perfect cell, with the atoms held. Those are the states that were stable in r²SCAN or might become so, and the hybrid hasn't tested any other charge. The valence-band top is the perfect cell's highest level, moved by r²SCAN's step from its k-point to the true top, and the gap of 1.1 eV is HSE06's by our DFT code. These values leave out spin–orbit coupling, which narrows the ground state's gap by 0.26 eV.", "As the Fermi level rises through the gap, the defect's charge goes from +1 to 0. (+1/0) is shallow: no deeper state of its electron was found, and a hydrogen-like model with a calculated band mass of 0.085 free-electron masses binds it by under 0.01 eV. No negative state was found to be stable in the gap.", "Counting from the valence-band top, the study from r²SCAN+rVV10's energies, in the same gap, has (+1/0) shallow, under 0.01 eV from the conduction-band bottom by a hydrogen-like model.", "At a charge of +1, it has 4 Te at 2.83 Å, where Cd had 4 Te at 2.82 Å.", "Another form of this crystal is 1 meV per atom lower, so this one may be unstable to a distortion that this supercell can't hold."]}, "run_times": {"this_property": ["Our DFT code, r²SCAN single point, 2 runs (8 atoms): 6 s (32 k-points) and 10 s (128 k-points) on 4 vCPUs (AMD EPYC).", "Our DFT code, r²SCAN single point with band energies, 3 runs (8 atoms, 5×5×5 k-mesh): from 9 s (bands at 2 k-points) to 16 s (bands at 36 k-points) on 4 vCPUs (AMD EPYC), summing to 35 s.", "Our DFT code, HSE06 single point (8 atoms, 54 k-points): 28 s on 16 vCPUs (AMD EPYC).", "Our DFT code, r²SCAN DFPT Γ-point phonons, permittivity and Born charges with their ground state (8 atoms, 128 k-points, 128-point k-mesh for the density and further k-points of its own for the field's response): 70 s on 16 vCPUs (AMD EPYC).", "pydefect, finite-size charge corrections, 15 runs: 2 to 4 s each on 4 vCPUs (AMD EPYC), summing to 45 s.", "Its runs, timed or not, include those on the perfect crystal, and the semilocal search for the defect's structures."]}}